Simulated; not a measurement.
{"formula": "AgZn2AlS4", "space_group": "I-42m", "property": "surface energy and band edges", "of": {"face": "(0 0 1)", "termination": "half a plane of Zn, with 2 S at 1.29 Å beneath it as cut"}, "method": {"name": "r²SCAN on a slab, with HSE06 for the band edges that are marked so", "program": "dft", "known_error": "In our tests on ten faces, ionisation energies were on average 0.4 eV off in HSE06 and 0.8 in r²SCAN, and up to 1.1 and 1.7 too low (MgO), and seven faces' affinities 0.3 and 0.4 eV off on average, and up to 0.9 and 1.2; the surface energy is untested."}, "notes": ["The cut leaves half of one plane on each side, and a face that ends in a whole plane can have very different values.", "The cut breaks 13.0 Zn–S (2.35 Å) bonds per nm², for the two new faces together.", "The slab is bare and stoichiometric. A learned potential (PET-OMat) chose its cut and starting positions, from which r²SCAN relaxed it, with its middle held. A reconstruction may have been missed.", "The remaining notes are on the crystal's structure and ground state.", "r²SCAN puts Cu's and Ag's filled d levels too high, so such a compound's gap is typically 0.6 to 1.1 eV too narrow, and can close."], "caution": "Some of these results are doubtful; see the notes after them.", "values": {"surface_energy_J_per_m2": 0.63, "ionisation_energy_eV": 5.91, "electron_affinity_eV": 3.49, "ionisation_energy_hse06_eV": 6.36, "electron_affinity_hse06_eV": 3.27, "gap_at_face_eV": 2.42, "tensile_surface_stress_averaged_over_directions_N_per_m": -0.4, "outer_atoms_move_out_from_slab_middle_A": {"Zn": -1.17}}, "structure": {"cell": {"a": 5.538, "c": 10.63}, "sites": [["Ag", "2a", 0, 0, 0], ["Zn", "4d", 0, 0.5, 0.25], ["Al", "2b", 0, 0, 0.5], ["S", "8i", 0.2292, 0.2292, 0.3711]], "relaxed_in": "r²SCAN", "starting_structure": "a calculated one from the Alexandria database", "slab": {"atoms": 32, "thickness_A": 21.3, "surface_cell": {"a": 5.54, "b": 5.54, "gamma": 90.0}}}, "ground_state": {"method": "r²SCAN", "program": "dft", "energy_above_hull_meV_per_atom": 13, "magnetic_order": "none"}, "notes_on_the_results": {"notes": ["Relaxing moves Zn atoms by up to 1.2 Å, so the values are of a face that has rearranged, and may no longer end as it was cut."]}, "run_times": {"this_property": ["The learned potential PET-OMat, first guess at the structure, which DFT may not use (8 atoms): 9 s on 4 vCPUs (AMD EPYC).", "The learned potential PET-OMat, screening and relaxations of candidate slabs, 3 runs (at most 128 atoms): from 37 s (1 face) to 4.7 min (13 faces) on 16 vCPUs, summing to 6.2 min.", "r²SCAN single point, 5 runs (cell with vacuum): from 18 s (40 atoms, 16 k-points) to 52 s (80 atoms, 8 k-points) on 16 vCPUs (AMD EPYC), summing to 2.5 min.", "r²SCAN single point, 7 runs: from 7 s (8 atoms, 80 k-points) to 54 s (32 atoms, 16 k-points, cell with vacuum) on 4 vCPUs, summing to 2.9 min.", "r²SCAN relaxation in a fixed cell (24 atoms, 9 k-points, cell with vacuum, 4 steps): 25 s on 4 vCPUs (Intel Xeon 6975P-C).", "r²SCAN relaxation in a fixed cell, 5 runs (cell with vacuum): from 11 s (24 atoms, 9 k-points, 5 steps) to 60 s (80 atoms, 6 k-points, 6 steps) on 16 vCPUs (AMD EPYC), summing to 2.4 min.", "r²SCAN single point with band energies, 3 runs (cell with vacuum): from 29 s (32 atoms, 16 k-points, bands at 28 k-points) to 1.9 min (80 atoms, 8 k-points, bands at 18 k-points) on 16 vCPUs (AMD EPYC), summing to 3.0 min.", "r²SCAN single point with band energies (8 atoms, 75 k-points, bands at 1 k-point): 11 s on 4 vCPUs (AMD EPYC).", "HSE06 single point with band energies (8 atoms, 75 k-points, bands at 3 k-points): 22 s on 16 vCPUs (AMD EPYC).", "r²SCAN single point (24 atoms, 4 k-points, cell with vacuum): 15 s on 4 vCPUs (AMD EPYC).", "HSE06 single point, 3 runs (cell with vacuum): from 25 s (24 atoms, 4 k-points) to 2.6 min (48 atoms, 6 k-points) on 16 vCPUs (AMD EPYC), summing to 3.7 min.", "Together these used 5.1 vCPU-hours.", "These runs were for 3 cuts of its faces together."]}}